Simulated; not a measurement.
{"series": "Interstitial Ni at the 30° Shockley partial in diamond-cubic elements", "what_changes": "the host", "about": "These values are gathered from the members' own records, and the series may have further members that aren't given here. A pair of members is compared in the methods that have both. The methods disagree on it if two put it in opposite orders, each by more than any stated margin, and it's otherwise too close to tell if one is within that margin. Signs are counted likewise. A percentage is null where the mean size is within the margin. Agreement between methods doesn't show that they're right.", "quantities": [{"quantity": "the binding energy at the best place found, with the Fermi level at mid-gap unless a note says otherwise, in eV (positive for attraction)", "methods_and_checks": ["Plane-wave PAW DFT, on periodic arrays of dislocations 1 to 4 nm apart. r²SCAN relaxed the structures, and the other methods are single points. This kind of calculation missed its small check against measurements. In Si, r²SCAN binds neutral O 44% and neutral B 90% more strongly than measured, and neutral Au 53% more weakly, though measurements average over sites. A weaker check of sites, mostly against images of nitride alloys, passed with 9 of 10: in eight cases in GaN, AlN and diamond (four from one experiment) r²SCAN puts the solute on the observed side of the core, as its size alone would, and in GaN it picks the dislocation that gathers more Al, but not the one that gathers more Mg. Binding energies in other hosts, and the charge levels, are unchecked."], "members": [{"member": "Si", "r²SCAN": 0.64, "HSE06": 0.61, "dielectric-dependent r²SCAN hybrid": 0.64}, {"member": "Ge", "note": "Its record lists doubts.", "r²SCAN": 0.57, "HSE06": 0.53, "dielectric-dependent r²SCAN hybrid": 0.57}], "agreement": {"margin": 0.03, "all methods": {"on_each_member's_sign": {"agree": 2, "disagree": 0}, "on_each_pair's_order": {"agree": 1, "disagree": 0}}, "HSE06 against r²SCAN": {"on_each_member's_sign": {"agree": 2, "disagree": 0}, "on_each_pair's_order": {"agree": 1, "disagree": 0}, "mean_difference": -0.035, "mean_absolute_difference_as_percent_of_the_mean_size": 5.8, "mean_absolute_difference_in_changes_between_members_as_percent_of_their_mean_size": 14.3}, "dielectric-dependent r²SCAN hybrid against r²SCAN": {"on_each_member's_sign": {"agree": 2, "disagree": 0}, "on_each_pair's_order": {"agree": 1, "disagree": 0}, "mean_difference": 0.0, "mean_absolute_difference_as_percent_of_the_mean_size": 0.0, "mean_absolute_difference_in_changes_between_members_as_percent_of_their_mean_size": 0.0}}}]}